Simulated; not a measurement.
{"formula": "SrMn4O8", "space_group": "C2/m", "property": "Bader charges", "method": {"name": "r²SCAN+U (U = 1.7 eV on Mn), with Bader's analysis of the density", "program": "our DFT code", "known_error": "In our tests on over 100 crystals, our DFT code's and VASP's mean charges of an element differed by 0.01 e in the median, and by about 0.3 e at most, in perchlorates, where our DFT code's match a calculation with all the electrons."}, "notes": ["Sites are numbered by element in the order of the structure's list, and are given only where an element's atoms differ by 0.05 e or more.", "A Bader charge is not an oxidation state: in a salt it's usually smaller, and in an alloy it also counts how the atoms share the space.", "Our own script averages the atoms' charges, and gives any maximum of the density on a bond between two like atoms of a non-metal or metalloid to those atoms.", "The remaining notes are on the crystal's structure and ground state.", "In our tests on oxides, the gap in r²SCAN with a U missed measured ones by 0.5 eV on average, and was about as often too wide as too narrow.", "r²SCAN+U can choose the wrong magnetic order, or give one to a crystal that really has none."], "caution": "The crystal's structure or ground state is in some doubt; see the notes after the results.", "structure": {"cell": {"a": 10.613, "b": 5.684, "c": 7.637, "beta": 128.12}, "sites": [["Sr", "2a", 0, 0, 0], ["Mn", "4h", 0, 0.2515, 0.5], ["Mn", "4i", 0.2589, 0, 0.5158], ["O", "4i", 0.0269, 0, 0.3559], ["O", "4i", 0.4806, 0, 0.6529], ["O", "8j", 0.2309, 0.2414, 0.3192]], "relaxed_in": "r²SCAN+U (U = 1.7 eV on Mn)", "starting_structure": "a calculated one from the Alexandria database"}, "values": {"mean_charges_e": {"Sr": 1.7, "Mn": 1.9, "O": -1.16}, "charges_of_unlike_sites_e": {"Mn1": 1.82, "Mn2": 1.98, "O1": -1.2, "O2": -1.13, "O3": -1.17}, "mean_basin_volumes_Å3": {"Sr": 19.6, "Mn": 7.6, "O": 14.5}}, "ground_state": {"method": "r²SCAN+U", "program": "our DFT code", "energy_above_hull_meV_per_atom": 28, "magnetic_order": "ferromagnetic", "kind_of_order_is_decided_in_this_method": false}, "notes_on_the_results": {"notes": ["The basins leave out 8% of the cell, where the density is under 0.001 electrons per bohr³.", "The remaining notes are on the crystal's structure and ground state.", "The magnetic order is undecided, since the lowest states are too close to rank with confidence.", "The gap depends on the order: in r²SCAN+U and on the same k-points, another state, with opposed spins and no net moment, has a gap that is 0.09 eV wider."]}, "run_times": {"this_property": ["Our DFT code, r²SCAN+U single point with Bader charges (13 atoms, 256 k-points, spin-polarised): 38 s on 16 vCPUs (AMD EPYC)."]}}